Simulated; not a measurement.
{"material": "amorphous GaScO₃ on InAs", "family": "amorphous insulators on silicon, germanium and other cubic channels", "design": {"channel": "InAs", "host": "Sc", "guest": "Ga", "share": 0.5, "nitrogen": 0}, "what": "one periodic stack of amorphous GaScO₃ and InAs(001), with two interfaces", "formula": "Ga34In48Sc34As40O114", "method": "A stack is periodic, with two abrupt interfaces on InAs(001), and has no native oxide, interlayer, hydrogen or fixed charge. Both of the channel's faces end in In. The insulator has just enough extra anions to take the electrons of the faces' cut bonds. The insulator was melted and quenched between the faces by the learned potential PET-MAD, with every mass set to 25 u, under restraints that keep the channel whole, its back bonds free of anions, the anions apart and the film unpolarised. Then r²SCAN relaxed it for up to about eight steps at one k-point, with the channel's inner planes held, and lined up the two sides by the potentials at their atoms. The insulator's edges are medians over 6 cells of the glass alone, which PET-MAD quenched and r²SCAN relaxed. They are from PBE0 with 1/ε∞ of exact exchange, in one snapshot of PET-MAD's zero-point and 300 K vibrations. The channel's edges are HSE06's at r²SCAN's lattice, with the valence edge raised as spin–orbit coupling raises r²SCAN's. The code is our DFT code, but for the channel's lattice and spin–orbit shift and the glass's ε∞, which are VASP's.", "check_against_measurements": {"summary": "This method failed its check, against internal photoemission from one group on 12 channels and photoemission from seven groups on silicon. Between channels, a change in the insulator's conduction edge over the channel's valence edge was 0.68 eV off (root mean square), where 0.5 was allowed and predicting no change gives 0.70. A change of insulator was 0.69 eV off for electrons, against 0.64, and 0.87 for holes, against 0.92. Without silica, both were about twice as far off as predicting no change. Against internal photoemission, the conduction edges of insulators other than silica lay 0.5 eV too low on silicon, on average, and 0.5 eV too high on germanium. Barriers for holes were 0.7 eV too high on average, and Al₂O₃'s and HfO₂'s on silicon 0.9 to 2.3 eV too high. Nine of the alloy channels weren't compared, SiGe among them. The channel's gap, which the barrier for electrons subtracts, is unchecked, as are the density, the permittivity and the bonds.", "properties": {}}, "caveats": ["The potential feels no long-range field, and it sets where the ions near the interface end up, and so the interface's dipole. Melting eight pairs again in r²SCAN moved their mean barriers by up to 0.7 eV, and the standard errors leave that out.", "A stack has a gap if r²SCAN gives it over 0.3 eV at its one k-point. The others are averaged in, and the mean is unsound if they are the majority.", "By our own rule, a cell is partly crystallised if its cations' strongest Bragg peak is over half a perfect crystal's. Glassy ones have 0.15 to 0.4 of it, and some lie between.", "The hybrid's gaps of these glasses can miss those of real films by about 2 eV either way. Silica's is 9.9 eV against a measured 8.9 (Afanas'ev and Stesmans, 2000)."], "this_stack": {"electron_barrier_ev": 1.977, "hole_barrier_ev": 3.221, "r2scan_gap_at_one_k_point_ev": 1.129}, "mean_of_all_stacks": {"electron_barrier_ev": 2.528, "hole_barrier_ev": 2.666, "percent_with_a_gap": 100.0}, "partly_crystallised": false, "strongest_bragg_peak_of_the_cations": 0.138, "mean_atom_of_the_channel_faces": {"bonds_to_insulator_anions": 2.375, "bonds_to_insulator_cations": 0.188, "bonds_along_the_face": 0.0, "share_with_under_four_bonds": 0.0}, "largest_force_left_ev_angstrom": 0.051, "quench_ps": 13.8, "structure_from_learned_potential": {"lattice_angstrom": [[12.219, 0.0, 0.0], [0.0, 12.219, 0.0], [0.0, 0.0, 34.104]], "sites_fractional": [["In", 0.0109, 0.9928, 0.4416], ["In", 0.3083, 0.2829, 0.4647], ["In", 0.9587, 0.4871, 0.4548], ["In", 0.2849, 0.7381, 0.4448], ["In", 0.5189, 0.0354, 0.4513], ["In", 0.7518, 0.2595, 0.4426], ["In", 0.5189, 0.5634, 0.4658], ["In", 0.7726, 0.7652, 0.4464], ["As", 0.1303, 0.3832, 0.4149], ["As", 0.3839, 0.1478, 0.4064], ["As", 0.1411, 0.8685, 0.3998], ["As", 0.4068, 0.6217, 0.4004], ["As", 0.6162, 0.395, 0.4089], ["As", 0.8863, 0.1323, 0.4026], ["As", 0.6319, 0.891, 0.4071], ["As", 0.8756, 0.6252, 0.4013], ["In", 0.0164, 0.2642, 0.3612], ["In", 0.2588, 0.0111, 0.3595], ["In", 0.0036, 0.7518, 0.3572], ["In", 0.2467, 0.4998, 0.3622], ["In", 0.5096, 0.2617, 0.3592], ["In", 0.7556, 0.0073, 0.3586], ["In", 0.5143, 0.7643, 0.358], ["In", 0.7468, 0.4988, 0.3587], ["As", 0.125, 0.125, 0.3135], ["As", 0.375, 0.375, 0.3135], ["As", 0.125, 0.625, 0.3135], ["As", 0.375, 0.875, 0.3135], ["As", 0.625, 0.125, 0.3135], ["As", 0.875, 0.375, 0.3135], ["As", 0.625, 0.625, 0.3135], ["As", 0.875, 0.875, 0.3135], ["In", 0.0, 0.0, 0.2687], ["In", 0.25, 0.25, 0.2687], ["In", 0.0, 0.5, 0.2687], ["In", 0.25, 0.75, 0.2687], ["In", 0.5, 0.0, 0.2687], ["In", 0.75, 0.25, 0.2687], ["In", 0.5, 0.5, 0.2687], ["In", 0.75, 0.75, 0.2687], ["As", 0.125, 0.375, 0.2239], ["As", 0.375, 0.125, 0.2239], ["As", 0.125, 0.875, 0.2239], ["As", 0.375, 0.625, 0.2239], ["As", 0.625, 0.375, 0.2239], ["As", 0.875, 0.125, 0.2239], ["As", 0.625, 0.875, 0.2239], ["As", 0.875, 0.625, 0.2239], ["In", 0.0, 0.25, 0.1791], ["In", 0.25, 0.0, 0.1791], ["In", 0.0, 0.75, 0.1791], ["In", 0.25, 0.5, 0.1791], ["In", 0.5, 0.25, 0.1791], ["In", 0.75, 0.0, 0.1791], ["In", 0.5, 0.75, 0.1791], ["In", 0.75, 0.5, 0.1791], ["As", 0.125, 0.125, 0.1344], ["As", 0.375, 0.375, 0.1344], ["As", 0.125, 0.625, 0.1344], ["As", 0.375, 0.875, 0.1344], ["As", 0.625, 0.125, 0.1344], ["As", 0.875, 0.375, 0.1344], ["As", 0.625, 0.625, 0.1344], ["As", 0.875, 0.875, 0.1344], ["In", 0.9995, 0.0014, 0.0895], ["In", 0.2471, 0.2488, 0.087], ["In", 0.0083, 0.494, 0.0878], ["In", 0.2562, 0.7433, 0.0888], ["In", 0.4975, 0.0016, 0.0887], ["In", 0.7518, 0.2451, 0.0884], ["In", 0.5045, 0.4943, 0.0906], ["In", 0.753, 0.7466, 0.09], ["As", 0.1275, 0.3731, 0.0386], ["As", 0.3569, 0.1052, 0.0421], ["As", 0.1203, 0.8671, 0.0452], ["As", 0.3871, 0.6177, 0.0448], ["As", 0.6139, 0.3591, 0.0431], ["As", 0.8807, 0.1262, 0.0416], ["As", 0.629, 0.8753, 0.0462], ["As", 0.8707, 0.6114, 0.0452], ["In", 0.9992, 0.2469, 0.9908], ["In", 0.2146, 0.9934, 0.9926], ["In", 0.9684, 0.7654, 0.0051], ["In", 0.276, 0.4864, 0.997], ["In", 0.4608, 0.2513, 0.0008], ["In", 0.7701, 0.9777, 0.002], ["In", 0.5352, 0.7258, 0.0025], ["In", 0.7499, 0.4745, 0.0007], ["Sc", 0.0273, 0.9414, 0.6419], ["O", 0.2313, 0.8718, 0.9493], ["Ga", 0.5985, 0.5912, 0.8533], ["Sc", 0.18, 0.5497, 0.9033], ["Ga", 0.9176, 0.0617, 0.725], ["O", 0.4015, 0.123, 0.7255], ["O", 0.9499, 0.6169, 0.4961], ["O", 0.2286, 0.4128, 0.559], ["Sc", 0.1887, 0.9695, 0.7248], ["Sc", 0.2763, 0.2141, 0.7498], ["Sc", 0.6749, 0.6578, 0.537], ["O", 0.4317, 0.8822, 0.739], ["Sc", 0.26, 0.5465, 0.5147], ["Ga", 0.9723, 0.6526, 0.6587], ["O", 0.5242, 0.6299, 0.7388], ["O", 0.1863, 0.1767, 0.4769], ["O", 0.5461, 0.7203, 0.5733], ["O", 0.8382, 0.3735, 0.4816], ["O", 0.6896, 0.2366, 0.91], ["O", 0.5862, 0.4477, 0.8674], ["O", 0.87, 0.9643, 0.7673], ["O", 0.0756, 0.0844, 0.6261], ["O", 0.2882, 0.7577, 0.795], ["Sc", 0.0773, 0.7228, 0.4938], ["O", 0.0578, 0.1093, 0.8454], ["O", 0.9127, 0.7667, 0.6898], ["O", 0.3423, 0.3431, 0.7176], ["Ga", 0.9323, 0.9214, 0.5201], ["Ga", 0.036, 0.5293, 0.7356], ["O", 0.9063, 0.8619, 0.4699], ["O", 0.659, 0.8355, 0.7179], ["O", 0.2609, 0.605, 0.954], ["O", 0.6842, 0.6017, 0.8091], ["Sc", 0.8699, 0.9446, 0.9146], ["Ga", 0.2822, 0.9198, 0.5204], ["O", 0.6675, 0.7129, 0.6544], ["O", 0.8607, 0.8081, 0.885], ["Ga", 0.5895, 0.9576, 0.8309], ["O", 0.2864, 0.7373, 0.8892], ["Sc", 0.4162, 0.0926, 0.5421], ["O", 0.8147, 0.9976, 0.5441], ["Ga", 0.1732, 0.8546, 0.809], ["Ga", 0.4106, 0.7133, 0.549], ["O", 0.6722, 0.2562, 0.8178], ["O", 0.9231, 0.204, 0.6935], ["O", 0.4225, 0.2264, 0.5116], ["Ga", 0.3196, 0.7445, 0.9432], ["O", 0.678, 0.4708, 0.9424], ["Ga", 0.8047, 0.4627, 0.6915], ["O", 0.0134, 0.811, 0.5427], ["O", 0.4488, 0.2825, 0.8692], ["O", 0.6768, 0.1691, 0.6267], ["Sc", 0.248, 0.06, 0.6178], ["Ga", 0.6358, 0.6832, 0.7053], ["O", 0.4602, 0.7731, 0.953], ["O", 0.7291, 0.3524, 0.6683], ["O", 0.2733, 0.9889, 0.6717], ["O", 0.0777, 0.6956, 0.9151], ["O", 0.7048, 0.8671, 0.8275], ["O", 0.3511, 0.3517, 0.9705], ["O", 0.4079, 0.0726, 0.6022], ["Sc", 0.3447, 0.2743, 0.9147], ["O", 0.9531, 0.1974, 0.9317], ["O", 0.087, 0.5792, 0.687], ["Sc", 0.0861, 0.1143, 0.9119], ["Sc", 0.9245, 0.0696, 0.8179], ["O", 0.7275, 0.0171, 0.9444], ["O", 0.6483, 0.2832, 0.5447], ["O", 0.7904, 0.5588, 0.5541], ["Sc", 0.2137, 0.1114, 0.8347], ["O", 0.4499, 0.9087, 0.8262], ["O", 0.024, 0.0311, 0.5019], ["O", 0.5584, 0.0313, 0.6751], ["O", 0.0302, 0.3472, 0.6265], ["O", 0.7823, 0.3683, 0.5921], ["O", 0.9197, 0.4316, 0.7253], ["O", 0.1423, 0.5234, 0.8389], ["O", 0.4879, 0.271, 0.657], ["O", 0.7257, 0.5658, 0.721], ["O", 0.6399, 0.2051, 0.723], ["Ga", 0.839, 0.2144, 0.8972], ["Sc", 0.7888, 0.7256, 0.8338], ["O", 0.2623, 0.0522, 0.7753], ["O", 0.1683, 0.8846, 0.6197], ["O", 0.8867, 0.3845, 0.9778], ["Ga", 0.5222, 0.9037, 0.6983], ["O", 0.6806, 0.6506, 0.9841], ["O", 0.0317, 0.98, 0.7013], ["O", 0.0582, 0.2305, 0.5534], ["O", 0.6528, 0.6856, 0.4804], ["Sc", 0.5651, 0.0507, 0.6146], ["O", 0.6116, 0.9962, 0.7772], ["O", 0.0252, 0.6505, 0.7671], ["Ga", 0.3431, 0.3142, 0.6633], ["Ga", 0.2373, 0.5786, 0.6713], ["O", 0.3039, 0.4309, 0.8913], ["O", 0.8446, 0.0831, 0.8699], ["O", 0.8758, 0.5349, 0.6505], ["O", 0.1271, 0.1246, 0.9702], ["Sc", 0.3806, 0.7667, 0.8437], ["O", 0.9166, 0.6203, 0.8475], ["Ga", 0.7141, 0.6184, 0.9335], ["O", 0.2042, 0.8412, 0.4859], ["O", 0.1042, 0.4181, 0.7623], ["O", 0.136, 0.6418, 0.5412], ["Sc", 0.5011, 0.3623, 0.5288], ["Ga", 0.7283, 0.8941, 0.7703], ["Sc", 0.0792, 0.2171, 0.6575], ["O", 0.1367, 0.2111, 0.7173], ["O", 0.9391, 0.1641, 0.7702], ["O", 0.5604, 0.4113, 0.7619], ["O", 0.7892, 0.765, 0.5555], ["O", 0.4144, 0.9765, 0.4999], ["Ga", 0.3422, 0.4583, 0.592], ["O", 0.6575, 0.9034, 0.6163], ["Sc", 0.6991, 0.1261, 0.5305], ["O", 0.8206, 0.7647, 0.7757], ["O", 0.4555, 0.6189, 0.8448], ["O", 0.342, 0.4536, 0.7976], ["Sc", 0.4168, 0.4433, 0.852], ["Ga", 0.0486, 0.6314, 0.8211], ["O", 0.8674, 0.5914, 0.9321], ["O", 0.4743, 0.1746, 0.9461], ["Sc", 0.7568, 0.1868, 0.6792], ["Ga", 0.1951, 0.4136, 0.806], ["Sc", 0.9373, 0.6409, 0.5556], ["Sc", 0.4361, 0.0218, 0.773], ["Sc", 0.6351, 0.3224, 0.6141], ["Ga", 0.5485, 0.2031, 0.8416], ["Ga", 0.5654, 0.7778, 0.6221], ["O", 0.2428, 0.2204, 0.6418], ["O", 0.033, 0.9601, 0.9113], ["O", 0.3016, 0.456, 0.6448], ["O", 0.09, 0.8954, 0.7679], ["Ga", 0.2817, 0.8376, 0.6581], ["O", 0.0849, 0.7685, 0.8399], ["O", 0.8763, 0.9033, 0.623], ["Ga", 0.7802, 0.8929, 0.5812], ["Ga", 0.6364, 0.54, 0.7646], ["O", 0.6057, 0.4919, 0.516], ["Ga", 0.9068, 0.4298, 0.6111], ["O", 0.6834, 0.6735, 0.8851], ["O", 0.4767, 0.3887, 0.5864], ["O", 0.3408, 0.5922, 0.5686], ["O", 0.986, 0.4748, 0.5676], ["O", 0.3968, 0.6674, 0.4977], ["O", 0.1819, 0.6136, 0.4678], ["Sc", 0.7586, 0.4132, 0.5323], ["Sc", 0.1663, 0.7389, 0.587], ["O", 0.2395, 0.0474, 0.5489], ["Sc", 0.9585, 0.8051, 0.7483], ["O", 0.3798, 0.4353, 0.4902], ["Sc", 0.146, 0.8418, 0.895], ["Sc", 0.6037, 0.1042, 0.9228], ["Sc", 0.3484, 0.7375, 0.7418], ["O", 0.5744, 0.069, 0.8666], ["Sc", 0.7791, 0.8696, 0.6686], ["Ga", 0.1246, 0.1345, 0.5217], ["O", 0.4541, 0.8205, 0.6572], ["Ga", 0.6893, 0.3848, 0.8988], ["O", 0.3109, 0.5868, 0.7183], ["O", 0.8818, 0.8735, 0.9718], ["O", 0.018, 0.6899, 0.6107], ["O", 0.5784, 0.0567, 0.5553], ["Sc", 0.4049, 0.4711, 0.7444], ["Ga", 0.0912, 0.3623, 0.5724], ["Ga", 0.9402, 0.6834, 0.8971], ["O", 0.2333, 0.8099, 0.7104], ["O", 0.7994, 0.0197, 0.692], ["O", 0.217, 0.2624, 0.8043], ["O", 0.477, 0.1823, 0.7931], ["O", 0.6596, 0.1299, 0.4749], ["Ga", 0.5126, 0.1667, 0.6949], ["O", 0.2207, 0.9412, 0.8497], ["O", 0.8425, 0.3697, 0.89], ["Sc", 0.0053, 0.2858, 0.7409], ["O", 0.2558, 0.6942, 0.6381], ["Ga", 0.6021, 0.2622, 0.7708], ["Ga", 0.9256, 0.4439, 0.9294], ["O", 0.0712, 0.4521, 0.9239], ["O", 0.3138, 0.8219, 0.5612], ["O", 0.2364, 0.1668, 0.8917]]}, "structure_after_r2scan": {"lattice_angstrom": [[12.219, 0.0, 0.0], [0.0, 12.219, 0.0], [0.0, 0.0, 34.104]], "sites_fractional": [["In", 0.0083, 0.9882, 0.4433], ["In", 0.2983, 0.2747, 0.4647], ["In", 0.951, 0.4816, 0.4554], ["In", 0.2795, 0.7327, 0.4456], ["In", 0.5114, 0.0305, 0.4526], ["In", 0.7457, 0.253, 0.443], ["In", 0.5113, 0.5602, 0.4657], ["In", 0.7683, 0.7602, 0.4465], ["As", 0.125, 0.3791, 0.4157], ["As", 0.3793, 0.1433, 0.4066], ["As", 0.1384, 0.8669, 0.4008], ["As", 0.4028, 0.6186, 0.4005], ["As", 0.6123, 0.39, 0.4092], ["As", 0.8838, 0.1282, 0.404], ["As", 0.6281, 0.8886, 0.408], ["As", 0.873, 0.6217, 0.4014], ["In", 0.0128, 0.2606, 0.3618], ["In", 0.256, 0.008, 0.3601], ["In", 0.0019, 0.75, 0.358], ["In", 0.2433, 0.4967, 0.3631], ["In", 0.5067, 0.2576, 0.3596], ["In", 0.753, 0.005, 0.3594], ["In", 0.5118, 0.7616, 0.3587], ["In", 0.7436, 0.4956, 0.3593], ["As", 0.125, 0.125, 0.3135], ["As", 0.375, 0.375, 0.3135], ["As", 0.125, 0.625, 0.3135], ["As", 0.375, 0.875, 0.3135], ["As", 0.625, 0.125, 0.3135], ["As", 0.875, 0.375, 0.3135], ["As", 0.625, 0.625, 0.3135], ["As", 0.875, 0.875, 0.3135], ["In", 0.0, 0.0, 0.2687], ["In", 0.25, 0.25, 0.2687], ["In", 0.0, 0.5, 0.2687], ["In", 0.25, 0.75, 0.2687], ["In", 0.5, 0.0, 0.2687], ["In", 0.75, 0.25, 0.2687], ["In", 0.5, 0.5, 0.2687], ["In", 0.75, 0.75, 0.2687], ["As", 0.125, 0.375, 0.2239], ["As", 0.375, 0.125, 0.2239], ["As", 0.125, 0.875, 0.2239], ["As", 0.375, 0.625, 0.2239], ["As", 0.625, 0.375, 0.2239], ["As", 0.875, 0.125, 0.2239], ["As", 0.625, 0.875, 0.2239], ["As", 0.875, 0.625, 0.2239], ["In", 0.0, 0.25, 0.1791], ["In", 0.25, 0.0, 0.1791], ["In", 0.0, 0.75, 0.1791], ["In", 0.25, 0.5, 0.1791], ["In", 0.5, 0.25, 0.1791], ["In", 0.75, 0.0, 0.1791], ["In", 0.5, 0.75, 0.1791], ["In", 0.75, 0.5, 0.1791], ["As", 0.125, 0.125, 0.1344], ["As", 0.375, 0.375, 0.1344], ["As", 0.125, 0.625, 0.1344], ["As", 0.375, 0.875, 0.1344], ["As", 0.625, 0.125, 0.1344], ["As", 0.875, 0.375, 0.1344], ["As", 0.625, 0.625, 0.1344], ["As", 0.875, 0.875, 0.1344], ["In", 0.0004, 0.9981, 0.0883], ["In", 0.2455, 0.2494, 0.0872], ["In", 0.0036, 0.4987, 0.0868], ["In", 0.2515, 0.747, 0.088], ["In", 0.4967, 0.0021, 0.089], ["In", 0.7503, 0.2461, 0.0882], ["In", 0.5043, 0.4947, 0.0901], ["In", 0.7559, 0.7448, 0.088], ["As", 0.1206, 0.3697, 0.0388], ["As", 0.3543, 0.1045, 0.0422], ["As", 0.1112, 0.8594, 0.0417], ["As", 0.3821, 0.6179, 0.0448], ["As", 0.6122, 0.3589, 0.0419], ["As", 0.8762, 0.1231, 0.0414], ["As", 0.6231, 0.8728, 0.0455], ["As", 0.8774, 0.6193, 0.0402], ["In", 0.9884, 0.2464, 0.9907], ["In", 0.2082, 0.9958, 0.9938], ["In", 0.9817, 0.754, 0.9889], ["In", 0.269, 0.4836, 0.9989], ["In", 0.4551, 0.2528, 0.0008], ["In", 0.7664, 0.9724, 0.002], ["In", 0.5254, 0.7267, 0.0013], ["In", 0.7473, 0.4802, 0.0007], ["Sc", 0.0139, 0.9367, 0.6445], ["O", 0.2284, 0.8715, 0.9491], ["Ga", 0.5827, 0.5922, 0.854], ["Sc", 0.1835, 0.5448, 0.9016], ["Ga", 0.9057, 0.0568, 0.7262], ["O", 0.3883, 0.1151, 0.7264], ["O", 0.9438, 0.6106, 0.4968], ["O", 0.218, 0.4075, 0.5602], ["Sc", 0.1779, 0.9598, 0.727], ["Sc", 0.2637, 0.2083, 0.7507], ["Sc", 0.6627, 0.6551, 0.5367], ["O", 0.4155, 0.8765, 0.7396], ["Sc", 0.2557, 0.5389, 0.5149], ["Ga", 0.9586, 0.6469, 0.6594], ["O", 0.5095, 0.6248, 0.739], ["O", 0.1786, 0.1642, 0.4767], ["O", 0.5363, 0.72, 0.5732], ["O", 0.8283, 0.3703, 0.4815], ["O", 0.6765, 0.2347, 0.9082], ["O", 0.576, 0.4466, 0.8659], ["O", 0.8572, 0.9584, 0.7673], ["O", 0.0633, 0.079, 0.6286], ["O", 0.2731, 0.7512, 0.797], ["Sc", 0.0732, 0.7146, 0.4952], ["O", 0.048, 0.1022, 0.8449], ["O", 0.9002, 0.763, 0.6899], ["O", 0.3304, 0.3362, 0.7184], ["Ga", 0.9242, 0.9133, 0.5213], ["Ga", 0.0238, 0.5251, 0.7366], ["O", 0.9022, 0.8559, 0.4706], ["O", 0.6453, 0.8311, 0.7183], ["O", 0.2437, 0.6005, 0.9554], ["O", 0.6665, 0.6045, 0.8093], ["Sc", 0.8581, 0.9456, 0.9149], ["Ga", 0.2738, 0.9128, 0.5216], ["O", 0.6529, 0.7064, 0.6552], ["O", 0.849, 0.8113, 0.8827], ["Ga", 0.5774, 0.9513, 0.8318], ["O", 0.2616, 0.72, 0.8909], ["Sc", 0.4055, 0.087, 0.5432], ["O", 0.8053, 0.9915, 0.5445], ["Ga", 0.1568, 0.844, 0.8127], ["Ga", 0.3996, 0.7076, 0.5497], ["O", 0.6609, 0.2508, 0.8175], ["O", 0.9116, 0.1987, 0.6945], ["O", 0.4131, 0.2193, 0.5116], ["Ga", 0.3066, 0.7372, 0.9444], ["O", 0.6662, 0.469, 0.9421], ["Ga", 0.792, 0.4584, 0.6925], ["O", 0.0074, 0.8029, 0.5441], ["O", 0.4393, 0.2787, 0.8694], ["O", 0.6649, 0.1648, 0.6276], ["Sc", 0.2358, 0.0541, 0.6196], ["Ga", 0.6228, 0.6788, 0.7064], ["O", 0.4506, 0.7575, 0.9494], ["O", 0.7165, 0.3475, 0.6694], ["O", 0.2596, 0.9806, 0.6732], ["O", 0.042, 0.7249, 0.9297], ["O", 0.696, 0.8665, 0.8272], ["O", 0.3442, 0.3516, 0.9703], ["O", 0.3958, 0.0654, 0.6035], ["Sc", 0.3377, 0.269, 0.9159], ["O", 0.9428, 0.1976, 0.9309], ["O", 0.074, 0.575, 0.6878], ["Sc", 0.0769, 0.1161, 0.9124], ["Sc", 0.9134, 0.0628, 0.8188], ["O", 0.7185, 0.0185, 0.9447], ["O", 0.6401, 0.2779, 0.5421], ["O", 0.7776, 0.5557, 0.5539], ["Sc", 0.2036, 0.1058, 0.8354], ["O", 0.4389, 0.8989, 0.8271], ["O", 0.0161, 0.0237, 0.5037], ["O", 0.5465, 0.0247, 0.6761], ["O", 0.0168, 0.3418, 0.627], ["O", 0.7667, 0.3663, 0.5926], ["O", 0.9075, 0.4275, 0.726], ["O", 0.1352, 0.5204, 0.8379], ["O", 0.4753, 0.2633, 0.6581], ["O", 0.7111, 0.5604, 0.7218], ["O", 0.6271, 0.1991, 0.7237], ["Ga", 0.8272, 0.2141, 0.8972], ["Sc", 0.7761, 0.7234, 0.8345], ["O", 0.2497, 0.0463, 0.7763], ["O", 0.1531, 0.8799, 0.6212], ["O", 0.881, 0.3857, 0.9759], ["Ga", 0.507, 0.8979, 0.6992], ["O", 0.6697, 0.6512, 0.9835], ["O", 0.0208, 0.973, 0.7039], ["O", 0.0536, 0.226, 0.5536], ["O", 0.6468, 0.6799, 0.4796], ["Sc", 0.5533, 0.0456, 0.6156], ["O", 0.5962, 0.9895, 0.7774], ["O", 0.0117, 0.646, 0.7686], ["Ga", 0.331, 0.308, 0.6643], ["Ga", 0.2244, 0.5738, 0.6716], ["O", 0.2956, 0.426, 0.8912], ["O", 0.8334, 0.0833, 0.8696], ["O", 0.8618, 0.5297, 0.6511], ["O", 0.1215, 0.1259, 0.9696], ["Sc", 0.362, 0.7628, 0.8465], ["O", 0.9048, 0.6177, 0.8496], ["Ga", 0.6989, 0.617, 0.9331], ["O", 0.1965, 0.835, 0.4869], ["O", 0.0931, 0.4133, 0.7624], ["O", 0.1351, 0.6354, 0.5422], ["Sc", 0.4919, 0.3563, 0.5288], ["Ga", 0.7155, 0.89, 0.7708], ["Sc", 0.0669, 0.2131, 0.659], ["O", 0.124, 0.2084, 0.7184], ["O", 0.9278, 0.1577, 0.7711], ["O", 0.548, 0.4063, 0.7622], ["O", 0.7804, 0.7622, 0.554], ["O", 0.406, 0.9707, 0.5009], ["Ga", 0.3335, 0.449, 0.5928], ["O", 0.6465, 0.8977, 0.6167], ["Sc", 0.6896, 0.1204, 0.5308], ["O", 0.8077, 0.7594, 0.7756], ["O", 0.4385, 0.616, 0.8457], ["O", 0.3314, 0.446, 0.7974], ["Sc", 0.4084, 0.4368, 0.8514], ["Ga", 0.0352, 0.6244, 0.8226], ["O", 0.8518, 0.5917, 0.931], ["O", 0.4637, 0.1736, 0.9458], ["Sc", 0.7448, 0.1816, 0.6801], ["Ga", 0.1843, 0.4081, 0.806], ["Sc", 0.9229, 0.6345, 0.5558], ["Sc", 0.4232, 0.0151, 0.7744], ["Sc", 0.6225, 0.3186, 0.6161], ["Ga", 0.5389, 0.1978, 0.8425], ["Ga", 0.5527, 0.7728, 0.6227], ["O", 0.2307, 0.215, 0.6427], ["O", 0.0227, 0.9632, 0.9113], ["O", 0.2915, 0.4507, 0.6456], ["O", 0.0779, 0.8855, 0.7709], ["Ga", 0.2679, 0.8296, 0.6588], ["O", 0.0731, 0.7572, 0.8456], ["O", 0.8647, 0.8974, 0.6235], ["Ga", 0.7691, 0.8873, 0.5816], ["Ga", 0.6221, 0.5361, 0.7657], ["O", 0.5944, 0.4882, 0.516], ["Ga", 0.8929, 0.4241, 0.6117], ["O", 0.6691, 0.6747, 0.885], ["O", 0.468, 0.3769, 0.5873], ["O", 0.3478, 0.5759, 0.5663], ["O", 0.9715, 0.4675, 0.5677], ["O", 0.3893, 0.6652, 0.4976], ["O", 0.1764, 0.6077, 0.468], ["Sc", 0.7467, 0.4094, 0.5323], ["Sc", 0.146, 0.7388, 0.5868], ["O", 0.2299, 0.0402, 0.5501], ["Sc", 0.9454, 0.8003, 0.7489], ["O", 0.3715, 0.4279, 0.4894], ["Sc", 0.1337, 0.8452, 0.8992], ["Sc", 0.5936, 0.1019, 0.9233], ["Sc", 0.3345, 0.7302, 0.7436], ["O", 0.5618, 0.0634, 0.8673], ["Sc", 0.7657, 0.865, 0.6689], ["Ga", 0.1176, 0.1273, 0.5225], ["O", 0.4408, 0.8157, 0.6575], ["Ga", 0.6775, 0.384, 0.8985], ["O", 0.2987, 0.581, 0.7183], ["O", 0.8728, 0.8734, 0.9695], ["O", 0.0023, 0.6815, 0.6109], ["O", 0.5679, 0.0535, 0.5565], ["Sc", 0.3933, 0.4653, 0.7443], ["Ga", 0.08, 0.3582, 0.5737], ["Ga", 0.9262, 0.6882, 0.8982], ["O", 0.2198, 0.8002, 0.7111], ["O", 0.7895, 0.0146, 0.692], ["O", 0.2042, 0.257, 0.8046], ["O", 0.4645, 0.1764, 0.794], ["O", 0.6525, 0.123, 0.4749], ["Ga", 0.4997, 0.1594, 0.6961], ["O", 0.2111, 0.9322, 0.8517], ["O", 0.8304, 0.3688, 0.889], ["Sc", 0.9924, 0.2811, 0.7424], ["O", 0.2413, 0.6877, 0.6375], ["Ga", 0.5879, 0.2567, 0.7713], ["Ga", 0.9137, 0.4464, 0.9276], ["O", 0.056, 0.4681, 0.9181], ["O", 0.3019, 0.8145, 0.5627], ["O", 0.2273, 0.1651, 0.8911]]}, "definitions": "The barrier for holes is the channel's valence edge less the insulator's, and that for electrons is the insulator's conduction edge less the channel's. By our own rule, the glass's valence edge passes over one filled level for every 20 anions, which in oxides usually puts it 0.2 to 0.7 eV under the highest, and with nitrogen can put it further. Its conduction edge passes over up to as many empty levels that are spread over fewer than ten atoms.", "run_times": ["r²SCAN and HSE06 on the channel's crystal in our DFT code (8 atoms): 52 s on 16 vCPUs (AMD EPYC).", "melt, quench and vibrations of the glass with PET-MAD, 6 runs (115 atoms): 1,742 to 2,979 s each on 4 vCPUs (AMD EPYC, Intel Xeon).", "r²SCAN relaxation of the glass in our DFT code, 6 runs (115 atoms): 110 to 466 s each on 16 vCPUs (AMD EPYC, Intel Xeon).", "levels of the glass in our DFT code, once with HSE06 and twice with dielectric-dependent PBE0, 6 runs (115 atoms): 327 to 579 s each on 16 vCPUs (AMD EPYC).", "melt and quench of the insulator on the channel with PET-MAD, 10 runs (270 atoms): 795 to 1,734 s each on 16 vCPUs (AMD EPYC, Intel Xeon).", "r²SCAN relaxation of the stack in our DFT code, 10 runs (270 atoms): 288 to 1,091 s each on 16 vCPUs (AMD EPYC, Intel Xeon)."]}